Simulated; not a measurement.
{"formula": "CrBe2", "space_group": "P6_3/mmc", "property": "altermagnetism and spin splitting", "method": {"name": "r²SCAN", "program": "dft", "known_error": "Its classing of a given order agreed with a second analysis for all 137 antiferromagnets in our tests, so it is as sure as the calculated order and structure."}, "notes": ["The remaining notes are on the crystal's structure and ground state.", "A real form can lie above another if it is made at high pressure or temperature. DFT can also misrank two forms, as r²SCAN puts rutile above anatase, and hcp Co above bcc.", "r²SCAN puts the magnetic metals Cr, Fe and Co too low in energy beside many of their compounds, so one that has been made can seem unstable, most of all where that element is among its competing phases.", "In an intermetallic compound, boride, carbide or silicide of a transition metal, the gap in r²SCAN can be too wide as well as too narrow.", "r²SCAN can choose the wrong magnetic order, or give one to a crystal that really has none."], "caution": "The crystal's structure or ground state is in some doubt; see the notes after the results.", "structure": {"cell": {"a": 4.307, "c": 7.08}, "sites": [["Cr", "4f", "1/3", "2/3", 0.0646], ["Be", "2a", 0, 0, 0], ["Be", "6h", 0.8318, 0.6636, 0.25]], "relaxed_in": "r²SCAN", "starting_structure": "a calculated one from the Materials Project"}, "values": {"is_altermagnet": false, "largest_spin_moment_within_a_sphere_μB": 2.65}, "ground_state": {"method": "r²SCAN", "program": "dft", "energy_above_hull_meV_per_atom": 12, "magnetic_order": "antiferromagnetic"}, "notes_on_the_results": {"notes": ["In the calculated order, spins are opposed in all of the Cr–Cr pairs at 2.63 Å and in all at 2.65 Å. The real crystal's pattern can be another.", "It isn't an altermagnet, since an inversion takes one spin's atoms to the other's, which makes the two spins' bands the same at every k-point. None of the orders that were searched is one.", "The remaining notes are on the crystal's structure and ground state.", "The crystal lies 12 meV per atom above another structure of this formula, one from our own calculations in space group Fd-3m."]}}